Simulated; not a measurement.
{"formula": "LaTaSe3", "space_group": "C2/m", "property": "band gap", "method": {"name": "HSE06, without phonons or spin–orbit coupling, but for the values that name the coupling", "program": "dft", "known_error": "In our tests HSE06 closed several narrow gaps, of up to 0.3 eV, and an optical one of 0.75 eV. A zero can also be false where the real crystal has a lower symmetry."}, "notes": ["The calculation keeps the crystal's symmetry, so it could miss a gap that needs orbitals or charges to order, or atoms to pair."], "structure": {"cell": {"a": 15.09, "b": 3.819, "c": 8.493, "beta": 93.66}, "sites": [["La", "4i", 0.1031, 0, 0.396], ["Ta", "4i", 0.2933, 0, 0.1167], ["Se", "4i", 0.1252, 0, 0.0245], ["Se", "4i", 0.2484, 0, 0.6747], ["Se", "4i", 0.4437, 0, 0.3266]], "relaxed_in": "r²SCAN", "starting_structure": "a calculated one from the Alexandria database"}, "values": {"band_gap_eV": 0.0, "band_gap_with_spin_orbit_eV": 0.0}, "ground_state": {"method": "r²SCAN", "program": "dft", "energy_above_hull_meV_per_atom": 88, "band_gap_eV": 0.0, "band_gap_with_spin_orbit_eV": 0.0, "magnetic_order": "none"}, "notes_on_the_results": {"notes": ["When HSE06 is made self-consistent with spin–orbit coupling, there is still no gap."]}, "run_times": {"this_property": ["HSE06 single point with band energies (10 atoms, 80 k-points, bands at 10 k-points): 24 s on 16 vCPUs (AMD EPYC).", "HSE06 single point (10 atoms, 80 k-points): 46 s on 16 vCPUs (Intel Xeon).", "r²SCAN+SOC single point with band energies (10 atoms, 108 k-points, with a search for the band edges over many further k-points): 78 s on 16 vCPUs (Intel Xeon).", "HSE06+SOC single point with band energies (10 atoms, 80 k-points, bands at 3 k-points): 8.2 min on 32 vCPUs (Intel Xeon).", "Together these used 5.0 vCPU-hours."]}}